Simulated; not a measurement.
{"formula": "Fe2TiGe", "space_group": "Fm-3m", "property": "band gap", "method": {"name": "HSE06, without phonons or spin–orbit coupling, but for the values that name the coupling", "program": "dft", "known_error": "In our tests on eight compounds of Cr, Fe, Co or Ni without moments, HSE06's gap was always wider than the measured one, by 0.5 to 2.3 eV, about as much as it lay above plain r²SCAN's."}, "notes": ["The remaining notes are on the crystal's structure and ground state.", "r²SCAN puts the magnetic metals Cr, Fe and Co too low in energy beside many of their compounds, so one that has been made can seem unstable, most of all where that element is among its competing phases."], "values": {"band_gap_eV": 1.77, "gap_type": "indirect, but nearly direct", "valence_top_at": "Γ", "conduction_bottom_at": "X", "least_direct_gap_eV": 1.79, "least_direct_gap_at": "Γ", "band_gap_with_spin_orbit_eV": 1.75}, "structure": {"cell": {"a": 5.735}, "sites": [["Fe", "8c", 0.25, 0.25, 0.25], ["Ti", "4a", 0, 0, 0], ["Ge", "4b", 0.5, 0.5, 0.5]], "relaxed_in": "r²SCAN", "starting_structure": "a calculated one from the Open Quantum Materials Database"}, "ground_state": {"method": "r²SCAN", "program": "dft", "energy_above_hull_meV_per_atom": 95, "band_gap_eV": 0.51, "magnetic_order": "none"}, "notes_on_the_results": {"notes": ["The gap with spin–orbit coupling is HSE06's, less the 0.02 eV that the coupling takes from the gap in r²SCAN on this structure."]}, "run_times": {"this_property": ["HSE06 single point with band energies (4 atoms, 7×7×7 k-mesh, bands at 2 k-points): 8 s on 16 vCPUs (AMD EPYC).", "r²SCAN+SOC single point with band energies (4 atoms, 7×7×7 k-mesh, with a search for the band edges over many further k-points): 4 s on 4 vCPUs (AMD EPYC).", "Together these used 2.4 vCPU-minutes.", "Of these, the runs added for a study of the band edges with spin–orbit coupling (methods run: r²SCAN+SOC) used 16 vCPU-seconds.", "A calculation may also rest on runs that weren't added for it."]}}